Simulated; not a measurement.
{"formula": "BaFe2Al9", "space_group": "P6/mmm", "property": "Raman spectrum", "method": {"name": "harmonic modes at Γ, from force constants by displacements in r²SCAN", "program": "The DFT code, with our own scripts for the modes and their symmetries", "known_error": "In our tests on 8 metals, half of 23 measured Raman lines were met within 2.1%, but three were 13 to 15% off."}, "notes": ["The lines' areas aren't calculated.", "Scattering by magnons is left out.", "The k-points can move a metal's low modes far: in our tests a denser mesh raised one by half in one metal, and made a large imaginary one real in another.", "The remaining notes are on the crystal's structure and ground state.", "r²SCAN can give a metal moments that are too large, or that the real one lacks, and can choose the wrong order."], "caution": "Some of these results are doubtful; see the notes after them.", "values": {"lines_allowed_by_symmetry": 5, "strongest_line_cm-1": null, "strongest_line_percent_of_area": null, "strongest_line_efficiency_1e-9_per_cm_per_sr": null, "total_efficiency_1e-9_per_cm_per_sr": null, "lines": [{"frequency_cm-1": 198, "symmetry": "E2g", "kinetic_energy_and_motion": "Al 88%"}, {"frequency_cm-1": 249, "symmetry": "E1g", "kinetic_energy_and_motion": "Al 100%"}, {"frequency_cm-1": 266, "symmetry": "E2g", "kinetic_energy_and_motion": "Al 76%, Fe 24%"}, {"frequency_cm-1": 289, "symmetry": "E2g", "kinetic_energy_and_motion": "Fe 64%, Al 36%"}, {"frequency_cm-1": 292, "symmetry": "A1g", "kinetic_energy_and_motion": "Al 100%"}], "optical_modes_by_where_symmetry_allows_them": {"Raman": "A1g + E1g + 3E2g", "infrared": "3A2u + 5E1u", "neither Raman nor infrared": "A2g + 2B1g + 2B1u + 2B2u + 2E2u"}}, "structure": {"cell": {"a": 7.98, "c": 3.935}, "sites": [["Ba", "1a", 0, 0, 0], ["Fe", "2c", "1/3", "2/3", 0], ["Al", "3f", 0.5, 0, 0], ["Al", "6m", 0.2168, 0.4336, 0.5]], "relaxed_in": "r²SCAN", "starting_structure": "a calculated one from the Materials Project"}, "ground_state": {"method": "r²SCAN", "program": "dft", "energy_above_hull_meV_per_atom": 0, "magnetic_order": "antiferromagnetic"}, "notes_on_the_results": {"notes": ["In r²SCAN the crystal has no gap, so any laser would be in resonance.", "A separate calculation of its harmonic spectrum, by frozen waves, found no imaginary mode at its own wavevectors."]}, "run_times": {"this_property": ["r²SCAN finite-difference Γ-point phonons with their ground state (24 atoms, 7×7×7 k-mesh, spin-polarised): 24 min on 16 vCPUs (AMD EPYC)."]}}